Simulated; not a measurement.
{"formula": "CaCu", "space_group": "Cmcm", "property": "relaxed structure and formation energy", "method": {"name": "r²SCAN", "program": "dft", "known_error": "On alloys and other crystals with few anions or none in our tests, it missed measured formation enthalpies by 0.05 eV per atom and volumes by 1.5% on average. Its competing phases and elements may have used any of our builds. Put on one zero, their energies agreed within 0.13 meV per atom in nine of ten, but about one magnetic run in fifty ended in another state."}, "notes": ["A learned potential took the relaxation's first steps, and DFT finished it. No distortion of lower symmetry was looked for, except any that an order of spins or orbitals brings, so the crystal may be unstable against one.", "The hull is built from a list of measured and predicted phases of these elements, in the same method. Most of those were relaxed by a learned potential and then loosely by DFT, which in a few left the potential's cell as it was.", "In our tests the cohesive energies of 22 transition metals missed by 0.4 eV per atom on average, and a compound carries its elements' errors in proportion.", "The states at the Fermi level are averaged over about 0.1 eV.", "The formation energy is relative to fcc Ca and fcc Cu."], "structure": {"cell": {"a": 4.161, "b": 10.741, "c": 4.223}, "sites": [["Ca", "4c", 0, 0.1419, 0.25], ["Cu", "4c", 0, 0.4424, 0.25]], "relaxed_in": "r²SCAN", "before_relaxation": {"source": "a calculated one from the Open Quantum Materials Database", "space_group": "Cmcm", "cell": {"a": 4.149, "b": 10.855, "c": 4.258}, "sites": [["Ca", "4c", 0, 0.1417, 0.25], ["Cu", "4c", 0, 0.4391, 0.25]]}}, "values": {"formation_energy_eV_per_atom": -0.107, "energy_above_hull_meV_per_atom": 0, "cohesive_energy_eV_per_atom": 3.1, "band_gap_eV": 0.0, "states_at_fermi_level_per_eV_per_atom": 0.53, "unenhanced_sommerfeld_coefficient_mJ_per_K2_per_mol_of_atoms": 1.25, "density_g_per_cm3": 3.65, "volume_Å3_per_atom": 23.59, "magnetic_order": "none", "dimensions_of_bonding": 3, "is_polar": false, "nearest_neighbours_Å": {"Cu–Cu": 2.45, "Ca–Cu": 2.99}, "neighbours": {"Ca": "7 Cu (2 at 2.99, 4 at 3.10 and 1 at 3.23 Å) and 6 Ca (2 at 3.71 and 4 at 3.77 Å)", "Cu": "2 Cu at 2.45 Å (119° apart) and 7 Ca (2 at 2.99, 4 at 3.10 and 1 at 3.23 Å)"}, "lowest_mixture_of_other_formulas": [{"formula": "Ca3Cu2", "space_group": "Cmc2_1", "share_of_atoms": 0.769, "formation_energy_eV_per_atom": -0.092, "structure_is_by_analogy": true}, {"formula": "CaCu5", "space_group": "P6/mmm", "share_of_atoms": 0.231, "formation_energy_eV_per_atom": -0.115, "structure_is_from": "the Materials Project"}], "energy_above_that_mixture_meV_per_atom": -9}, "measured": ["Measured on CaCu (α, Pnma): density 3.52 g/cm³ (X-ray diffraction)."], "notes_on_the_results": {"notes": ["Another structure of this formula, one from the Materials Project in space group P2_1/m, lies 1 meV per atom below the crystal, which counts as a tie, and has nearly the same volume.", "The relaxed crystal is itself among the listed phases, one built by analogy with a form of CaAg.", "No lower state came from starting with parallel or opposed spins."]}, "run_times": {"relaxation_and_ground_state": ["The learned potential PET-MAD, first guess at the structure, which DFT may not use (4 atoms): 11 s on 4 vCPUs (AMD EPYC).", "r²SCAN single point, 10 runs: from 6 s (4 atoms, 420 k-points, light settings) to 26 s (8 atoms, 210 k-points, spin-polarised, light settings) on 4 vCPUs, summing to 1.8 min.", "r²SCAN single point, 2 runs (8 atoms, spin-polarised, light settings): 14 s (288 k-points) and 33 s (240 k-points) on 16 vCPUs.", "r²SCAN relaxation (4 atoms, 420 k-points, 5 steps): 8 s on 4 vCPUs (AMD EPYC).", "r²SCAN relaxation (4 atoms, 2,304 k-points, 6 steps): 18 s on 16 vCPUs (AMD EPYC).", "r²SCAN single point with band energies (4 atoms, 480 k-points, bands at 369 k-points): 17 s on 4 vCPUs (Intel Xeon).", "Together these used 27 vCPU-minutes."]}}